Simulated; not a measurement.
{"formula": "Rb5KCl6", "space_group": "C2/m", "property": "electric field gradients and quadrupole couplings", "method": {"name": "r²SCAN+rVV10", "program": "dft", "known_error": "In our tests on 74 crystals, 83 quadrupole couplings of various elements lay typically 10% from the measured ones, and within 25% four times in five, though small ones can be far off."}, "notes": ["The gradients are for atoms at rest. Vzz is the tensor's principal value of largest size. A coupling is the size of eQVzz/h, for the isotope's tabulated quadrupole moment Q (Stone, IAEA, INDC(NDS)-0833, 2021). A site's number counts its element's sites in the structure's order.", "The remaining notes are on the crystal's structure and ground state.", "The gap of a halide in r²SCAN+rVV10 is typically 25 to 35% too narrow, by our tests."], "structure": {"cell": {"a": 7.959, "b": 13.782, "c": 7.956, "beta": 109.49}, "sites": [["Rb", "2a", 0, 0, 0], ["Rb", "4g", 0, 0.3315, 0], ["Rb", "4h", 0, 0.1663, 0.5], ["K", "2d", 0, 0.5, 0.5], ["Cl", "4i", 0.257, 0, 0.7461], ["Cl", "8j", 0.2442, 0.3373, 0.7451]], "relaxed_in": "r²SCAN+rVV10", "starting_structure": "a calculated one from the Alexandria database"}, "values": {"sites": {"Rb1": {"Vzz_1e21_V_per_m2": -1.26, "asymmetry": 0.74, "isotope": "87Rb", "quadrupole_coupling_size_MHz": 4.08, "highest_NQR_line_MHz": 2.22}, "Rb2": {"Vzz_1e21_V_per_m2": -0.71, "asymmetry": 0.47, "isotope": "87Rb", "quadrupole_coupling_size_MHz": 2.31, "highest_NQR_line_MHz": 1.2}, "Rb3": {"Vzz_1e21_V_per_m2": 0.64, "asymmetry": 0.04, "isotope": "87Rb", "quadrupole_coupling_size_MHz": 2.06, "highest_NQR_line_MHz": 1.03}, "K": {"Vzz_1e21_V_per_m2": -0.049, "asymmetry": 0.34, "isotope": "39K", "quadrupole_coupling_size_MHz": 0.071, "highest_NQR_line_MHz": 0.036}, "Cl1": {"Vzz_1e21_V_per_m2": 0.46, "asymmetry": 0.52, "Vzz_axis": "along its bonds to K and Rb", "isotope": "35Cl", "quadrupole_coupling_size_MHz": 0.903, "highest_NQR_line_MHz": 0.471}, "Cl2": {"Vzz_1e21_V_per_m2": 0.46, "asymmetry": 0.3, "Vzz_axis": "along its bonds to K and Rb", "isotope": "35Cl", "quadrupole_coupling_size_MHz": 0.899, "highest_NQR_line_MHz": 0.456}}}, "ground_state": {"method": "r²SCAN+rVV10", "program": "dft", "energy_above_hull_meV_per_atom": 7, "magnetic_order": "none"}, "notes_on_the_results": {"notes": ["By Löwdin's projections, Cl1's p orbital along the axis of Vzz holds 1.94 electrons, and the two across it 1.94 each on average; Cl2's p orbital along the axis of Vzz holds 1.94 electrons, and the two across it 1.94 each on average. These counts move charge from anions to cations, so they compare only between sites with like neighbours, and to about 0.03 electron. In our tests an imbalance of under 0.2 electron followed the gradient poorly."]}, "run_times": {"this_property": ["r²SCAN+rVV10 single point with electric field gradients (12 atoms, 96 k-points): 7 s on 16 vCPUs (Intel Xeon).", "r²SCAN+rVV10 single point (12 atoms, 96 k-points): 12 s on 16 vCPUs (Intel Xeon).", "Together these used 5.1 vCPU-minutes."]}}